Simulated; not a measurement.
{"formula": "Ti3RuO8", "space_group": "Immm", "property": "electronic permittivity and Born charges", "method": {"name": "HSE06 perturbation theory, with the ions held, on the structure from r²SCAN, in its magnetic order", "program": "dft", "known_error": "In our tests of HSE06 on 15 magnetic insulators, beside four in which it gave no value or didn't finish, the electronic permittivity was typically 6% from the measured one, and no crystal's mean error was much over 10%, except in two compounds of Eu, whose values were 20 and 51% too high, but no tested crystal had a moment on a 4d or 5d metal."}, "notes": ["HSE06, or a U, can also open a gap in a crystal that is really a metal, and an insulator's response then doesn't apply to it.", "The indices and the reflectance, at normal incidence, hold well below the gap and above the vibrations, and the polarisability is by Clausius and Mossotti's relation. A single permittivity is a mean over directions, and the single index and the reflectance follow from the mean electronic permittivity. The principal indices are listed lowest first, and the birefringence is their spread.", "Tensors have x along a and y in the plane of a and b, and a Born tensor is that of the atom at its site's listed position, with a row for each direction of the field. An element's sites are numbered in the structure's order.", "The remaining notes are on the crystal's structure and ground state.", "Without a U, r²SCAN can turn an insulating oxide or halide with moments into a metal.", "r²SCAN can give a metal moments that are too large, or that the real one lacks, and can choose the wrong order."], "caution": "Some of these results are doubtful; see the notes after them.", "values": {"electronic_permittivity": 6.8, "refractive_index": 2.61, "principal_refractive_indices": [2.535, 2.575, 2.712], "birefringence": 0.176, "reflectance_below_the_gap": 0.199, "electronic_polarisability_Å3_per_formula_unit": 19.8, "electronic_permittivity_tensor": [[7.35, 0, 0], [0, 6.63, 0], [0, 0, 6.43]], "born_charges_e": [{"site": "Ti1", "mean": 6.67, "tensor": [[8.3, 0, 0], [0, 6.64, 0], [0, 0, 5.07]]}, {"site": "Ti2", "mean": 6.66, "tensor": [[7.04, 0, 0], [0, 5.55, 0], [0, 0, 7.39]]}, {"site": "Ru", "mean": 4.99, "tensor": [[4.94, 0, 0], [0, 6.78, 0], [0, 0, 3.26]]}, {"site": "O1", "mean": -3.12, "tensor": [[-3.55, 0, 0], [0, -4.52, 0], [0, 0, -1.29]]}, {"site": "O2", "mean": -3.33, "tensor": [[-3.38, 0, 0], [0, -5.35, 0], [0, 0, -1.26]]}, {"site": "O3", "mean": -3.02, "tensor": [[-3.36, 0, 0.19], [0, -1.2, 0], [-0.18, 0, -4.5]]}]}, "structure": {"cell": {"a": 5.95, "b": 6.478, "c": 6.536}, "sites": [["Ti", "2a", 0, 0, 0], ["Ti", "4f", 0.2461, 0.5, 0], ["Ru", "2b", 0, 0.5, 0.5], ["O", "4g", 0, 0.3064, 0], ["O", "4h", 0, 0.1983, 0.5], ["O", "8m", 0.2426, 0, 0.1994]], "relaxed_in": "r²SCAN", "starting_structure": "an ordered model of a disordered alloy, made by putting other elements into a structure from the Materials Project or the Crystallography Open Database and relaxing it with the learned potential PET-OMat"}, "ground_state": {"method": "r²SCAN", "program": "dft", "energy_above_hull_meV_per_atom": 46, "magnetic_order": "antiferromagnetic"}, "notes_on_the_results": {"notes": ["The crystal has no gap in r²SCAN, and a separate run found one of 1.50 eV in HSE06.", "Where the gap without exact exchange is narrow or closed, as it is here, HSE06's electronic permittivity can be far off.", "The structure's stability wasn't tested in HSE06. In PBEsol+U a vibration at Γ is imaginary, at 38i cm⁻¹.", "The remaining notes are on the crystal's structure and ground state.", "The ground state leaves out spin–orbit coupling, which is strong on Ru, and can change or remove the moments, and with them the order and any gap."]}, "run_times": {"this_property": ["HSE06 single point (24 atoms, 36 k-points, spin-polarised): 30 s on 16 vCPUs (AMD EPYC).", "HSE06 DFPT permittivity and Born charges with their ground state (24 atoms, 36 k-points, 6×6×6 k-mesh for the field's response in a reduced basis, 2×2×2 k-mesh for the exact exchange in that response, spin-polarised): 83 min on 32 vCPUs (AMD EPYC).", "Together these used 44 vCPU-hours."]}}